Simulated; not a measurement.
{"subject": "a clean grain boundary", "material": "MgO (rock salt)", "boundary": "Σ11 (77-1)/(-5-57)[1-10] asymmetric tilt boundary", "method": "Plane-wave PAW DFT in our DFT code, at 0 K, without vibrations or spin–orbit coupling. The cell is a periodic bicrystal of 142 atoms, with two equivalent boundaries about 16 Å apart. r²SCAN relaxed its atoms (to 0.01 eV/Å, from a shaken start in place of the program's test for saddles) and its third vector, with the other two held at r²SCAN's bulk lattice. The boundary's energy is the bicrystal's excess over the perfect crystal, on the same k-points in the plane. The work of separation is the energy to part one boundary into two faces in 2 times its repeat, so it has no plastic work and no larger reconstruction. The faces are as the cut leaves them, and may keep part of the boundary. They may also be rough, or rebuild within that repeat as they relax. r²SCAN relaxed the faces on a coarser mesh, and their energy is on one as fine as the bicrystal's. Wherever its k-points in the plane aren't the bicrystal's, the work counts from a further single point of the bicrystal on them. The values in HSE06 and PBEsol are single points on r²SCAN's structures, scaled evenly to each method's own bulk volume. The bicrystal's mesh has 11 k-points (7 in HSE06), a Gaussian smearing of 0.01 eV is extrapolated to none, and the smooth cutoff's middle is 540 eV in r²SCAN, 510 eV in HSE06 and 510 eV in PBEsol. The search for lower electronic states was on for these energies.", "search": "Potentials only proposed the structures. 1,695 trials, many with annealing, varied the grains' slide and the boundary's number of atoms, in one coincidence cell alone, at the crystal's own composition. Most ran on the learned potential NEP89, and the learned potential PET-MAD ranked the best. The first two searches, which were independent, ended on the same energy. r²SCAN relaxed 3 candidates, and this is the lowest that ended soundly, or the simplest within 0.003 J/m² plus 0.7% of it. The cut is the weaker in r²SCAN of the two weakest that the potential found in 561 trials, in the boundary's own repeat and a larger one. It tried flat and wavy cuts, and others from annealing which side each atom goes to, on a fitted count of broken bonds.", "lab_check": "Too few measurements could be compared to pass or fail our energies of oxides' boundaries. The mean error of r²SCAN was 0.83 J/m² for 2 loosely measured polycrystals, MgO and Al₂O₃ (45% of their size). Two or three ordered boundaries stood for each.", "our_tests": "These are of samples from all our crystals. Of 62 boundaries searched again, about three times as long and from other seeds, 4 fell by 3 to 5% in energy and no other by over 1%. In 30, grains 1.7 times as thick changed the energy by 1.3% on average (at most 6.5%), and the excess volume by 0.03 Å (10% of its mean). Relaxing 13 again, with no symmetry and the program's own tolerances and test for saddles, left 12 within 0.5%, while one grain of the other transformed. On six, VASP's r²SCAN was within 3% of our DFT code's in the work of separation, and in the energy within 4%, or 0.003 J/m² for a twin of 0.02.", "doubts": ["Its work of separation is an upper bound, as a larger repeat or a further search may find a weaker cut.", "Some of these results are doubtful; see the notes after them."], "geometry": {"disorientation_deg": 50.5, "lower_grain's_directions": {"x": "[1-10]", "y": "[-1 -1 -14]"}, "r²SCAN_lattice_constants_A": [4.204, 4.204, 4.204], "in_series": ["the misorientation of the (113) twin, on other planes through [1-10], at 70.5° (the plane's inclination to (113))"]}, "boundary_energy_J_m2": {"r²SCAN": 2.466, "HSE06": 2.409, "PBEsol": 2.316}, "work_of_separation_J_m2": {"r²SCAN": 2.35, "HSE06": 2.12, "PBEsol": 2.2}, "agreement": "The methods agree on the sign of the boundary's energy, and span 6% of r²SCAN's value. The methods agree on the sign of the work of separation, and span 10% of r²SCAN's value.", "r²SCAN_plain_faces": {"about": "r²SCAN relaxed the perfect crystal's slab, 14 Å thick or more and in its smallest repeat, at the flat cut on this plane that the potential found weakest. Where the grains' planes differ, it's the mean of their two slabs. Those faces may be polar, and then lie far above the reconstructed ones that a real crystal would have. The work to those faces is the work of that cleaving less the boundary's energy.", "work_of_cleaving_the_perfect_crystal_J_m2": 6.95, "work_of_separation_to_those_faces_J_m2": 4.48}, "r²SCAN_form": {"about": "A bond joins unlike atoms within 2.63 Å, so any between like atoms go uncounted. An atom is disturbed if its nearest shells, of twelve or more atoms, lie, as a root mean square, over a tenth of the shortest bond from their places in either grain. A hole's radius is the distance from its middle to the nearest nucleus. Counts are for one boundary.", "excess_volume_A3_per_A2": 0.55, "repeat_in_coincidence_cells": 1, "repeat's_area_A2": 44.0, "the_boundary's_plane_is": "no mirror or glide plane", "disturbed_atoms_per_nm2": 54.6, "net_bonds_missing_per_nm2": 18.2, "bonds_cut_in_separation_per_nm2": 30.7, "shortest_distances_A": {"bicrystal": {"Mg–Mg": 2.5, "Mg–O": 1.86, "O–O": 2.68}, "bulk": {"Mg–Mg": 2.97, "Mg–O": 2.1, "O–O": 2.97}}, "roomiest_hole's_radius_A": {"bicrystal": 2.21, "bulk": 1.82}}, "r²SCAN_sites": {"about": "The 12 most disturbed of the boundary's unlike sites, and then the bulk's.", "columns": ["element", "height_over_the_boundary_A", "in_each_repeat", "bonds", "shortest_bond_A", "mean_bond_A", "voronoi_volume_A3", "bader_charge_e"], "rows": [["O", 1.13, 1, 5, 2.04, 2.07, 11.4, -1.72], ["O", 0.18, 1, 5, 1.86, 1.99, 9.3, -1.72], ["O", -0.65, 1, 5, 1.99, 2.08, 9.9, -1.72], ["Mg", -1.1, 1, 5, 1.97, 2.02, 9.3, 1.73], ["Mg", -2.07, 1, 4, 1.89, 1.95, 12.3, 1.71], ["O", -1.96, 1, 5, 1.89, 2.08, 10.9, -1.72], ["O", 0.35, 1, 5, 2.01, 2.11, 10.9, -1.74], ["Mg", 1.64, 1, 5, 2.06, 2.08, 10.8, 1.74], ["Mg", 0.11, 1, 6, 2.13, 2.2, 11.1, 1.75], ["Mg", 2.33, 1, 5, 1.94, 2.03, 9.3, 1.73], ["Mg", 1.49, 1, 4, 1.86, 1.97, 11.6, 1.72], ["O", -1.17, 1, 4, 1.95, 2.0, 12.1, -1.71], ["Mg", "bulk", null, 6, 2.1, 2.1, 9.3, 1.74], ["O", "bulk", null, 6, 2.1, 2.1, 9.3, -1.74]]}, "band_edges_eV": {"about": "The bicrystal's levels are of its sampled k-points alone, which can miss their extremes by tenths of an eV, and a level within about 0.05 eV of an edge can't be told from it. The grains' edges are the perfect crystal's, aligned by the potentials at the atoms in their middles, and where the grains differ, the edge nearer to midgap is taken, and their offset alone narrows the cell's gap. A level beyond its edge, or a gap wider than the crystal's, comes from that sampling or the thin grains, and means only that no level was found in the gap there.", "r²SCAN": {"gap": 3.11, "the_perfect_crystal's_gap": 5.69, "highest_filled_level_over_the_valence_edge": 0.83, "lowest_empty_level_over_the_conduction_edge": -1.46, "upper_grain's_edges_over_the_lower's": -0.3}, "HSE06": {"gap": 4.06, "the_perfect_crystal's_gap": 6.55, "highest_filled_level_over_the_valence_edge": 0.78, "lowest_empty_level_over_the_conduction_edge": -1.4, "upper_grain's_edges_over_the_lower's": -0.31}, "PBEsol": {"gap": 2.46, "the_perfect_crystal's_gap": 4.62, "highest_filled_level_over_the_valence_edge": 0.79, "lowest_empty_level_over_the_conduction_edge": -1.1, "upper_grain's_edges_over_the_lower's": -0.27}}, "r²SCAN_other_forms": [{"repeat_in_coincidence_cells": 1, "boundary_energy_J_m2": 2.549, "excess_volume_A3_per_A2": 0.55}, {"repeat_in_coincidence_cells": 1, "boundary_energy_J_m2": 2.68, "excess_volume_A3_per_A2": 0.6}], "r²SCAN_structure": {"about": "The relaxed bicrystal, in Cartesian Å. One boundary lies at z = 15.55, and the other at about -1.", "cell": [[2.973, 0.0, 0.0], [-1.486, 14.788, 0.0], [-1.486, 6.813, 31.093]], "atoms": ["Mg 1.49 3.00 0.41", "O 1.49 4.97 0.49", "Mg 1.49 6.92 0.53", "O 1.49 9.31 0.88", "O 1.49 13.12 1.28", "Mg 1.49 11.23 1.39", "Mg 0.00 0.52 1.39", "O 0.00 2.67 1.81", "Mg 0.00 4.83 1.87", "O 0.00 6.96 2.06", "Mg 0.00 8.95 2.41", "O 0.00 11.02 2.65", "Mg 0.00 13.18 2.71", "O 0.00 15.20 2.96", "Mg 1.49 2.52 3.21", "O 1.49 4.67 3.40", "Mg 1.49 6.73 3.60", "O 1.49 8.82 3.85", "Mg 1.49 10.91 4.15", "O 1.49 12.98 4.26", "Mg -1.49 15.08 4.44", "O 0.00 2.38 4.69", "Mg 0.00 4.48 4.86", "O 0.00 6.59 5.08", "Mg 0.00 8.65 5.34", "O 0.00 10.75 5.56", "Mg 0.00 12.86 5.74", "O 0.00 14.93 5.94", "Mg 1.49 2.23 6.15", "O 1.49 4.34 6.35", "Mg 1.49 6.42 6.57", "O 1.49 8.51 6.81", "Mg 1.49 10.61 7.05", "O 1.49 12.70 7.22", "Mg -1.49 14.79 7.43", "O 0.00 2.09 7.64", "Mg 0.00 4.18 7.81", "O 0.00 6.28 8.05", "Mg 0.00 8.37 8.29", "O 0.00 10.45 8.51", "Mg 0.00 12.56 8.71", "O 0.00 14.64 8.92", "Mg 0.00 16.71 9.12", "O 1.49 4.04 9.30", "Mg 1.49 6.13 9.52", "O 1.49 8.20 9.78", "Mg 1.49 10.30 10.00", "O -1.49 12.41 10.17", "Mg -1.49 14.50 10.42", "O -1.49 16.60 10.61", "Mg 0.00 3.88 10.71", "O 0.00 5.97 11.01", "Mg 0.00 8.06 11.27", "O 0.00 10.12 11.46", "Mg 0.00 12.27 11.65", "O 0.00 14.37 11.90", "Mg 0.00 16.39 12.15", "O 1.49 3.77 12.21", "Mg 1.49 5.84 12.45", "O 1.49 7.83 12.80", "Mg 1.49 9.96 12.99", "O -1.49 12.12 13.05", "Mg -1.49 14.26 13.47", "Mg 0.00 3.55 13.47", "O -1.49 16.46 13.59", "O 0.00 5.48 13.98", "Mg 0.00 7.87 14.33", "O 0.00 9.82 14.37", "Mg 0.00 11.79 14.45", "O 0.00 14.45 14.89", "Mg 1.49 5.46 15.38", "Mg -1.49 15.77 15.66", "O -1.49 12.13 15.72", "O 1.49 7.40 15.90", "Mg 0.00 13.31 16.52", "O 0.00 4.83 16.67", "O 0.00 16.75 16.87", "Mg -1.49 10.81 17.03", "Mg 0.00 8.02 17.19", "O -1.49 14.25 17.58", "Mg -1.49 17.82 17.80", "Mg 1.49 5.54 17.88", "O 0.00 11.67 18.05", "O 1.49 9.16 18.17", "Mg 0.00 15.36 18.45", "O 0.00 6.68 18.75", "Mg -1.49 12.81 19.03", "O 0.00 18.87 19.16", "Mg 0.00 10.22 19.44", "O -1.49 16.36 19.55", "Mg 1.49 7.68 19.82", "O 0.00 13.79 20.08", "Mg 0.00 5.07 20.26", "O -1.49 11.23 20.48", "Mg 0.00 17.37 20.57", "O 0.00 8.72 20.82", "Mg -1.49 14.87 21.05", "O 1.49 6.17 21.27", "Mg 0.00 12.31 21.52", "O -1.49 18.42 21.71", "Mg -1.49 9.76 21.93", "O 0.00 15.89 22.13", "Mg 0.00 7.20 22.35", "O -1.49 13.34 22.59", "Mg 0.00 19.45 22.79", "O 0.00 10.80 22.98", "Mg -1.49 16.94 23.17", "O 1.49 8.26 23.36", "Mg 0.00 14.40 23.60", "O 0.00 5.71 23.82", "Mg -1.49 11.84 24.02", "O 0.00 17.97 24.25", "Mg 0.00 9.29 24.43", "O -1.49 15.43 24.69", "Mg 1.49 6.74 24.90", "O 0.00 12.88 25.13", "Mg -1.49 19.02 25.38", "O -1.49 10.37 25.47", "Mg 0.00 16.53 25.69", "O 0.00 7.81 25.87", "Mg -1.49 13.92 26.14", "O 0.00 20.03 26.41", "Mg 0.00 11.38 26.52", "O -1.49 17.52 26.79", "Mg -1.49 8.79 26.92", "O 0.00 14.92 27.21", "Mg 0.00 6.24 27.51", "O -1.49 12.44 27.78", "O 0.00 9.93 27.90", "Mg -1.49 16.06 28.07", "Mg 0.00 18.56 28.16", "O 1.49 7.35 28.38", "Mg 0.00 13.58 28.77", "Mg -1.49 10.79 28.92", "O -1.49 19.64 29.08", "O 0.00 16.77 29.28", "Mg 0.00 8.29 29.43", "O -1.49 14.20 30.05", "O -1.49 9.47 30.23", "Mg 0.00 20.62 30.30", "Mg -1.49 16.14 30.57", "O 0.00 7.15 31.06"]}, "notes_on_the_results": {"doubts": ["On average its cut runs about 2 Å to one side of the boundary's plane, so one face may keep most or all of the boundary."]}, "run_times": ["search for the boundary's low forms, on the learned potential NEP89 (in LAMMPS) and the learned potential PET-MAD, 2 runs: 1,418 to 1,448 s each on 16 vCPUs (AMD EPYC).", "r²SCAN relaxation of the bulk, in our DFT code (2 atoms): 5 s on 16 vCPUs (AMD EPYC).", "r²SCAN relaxation of one form of the boundary, with single points of it and of the perfect crystal, in our DFT code, 3 runs (140 to 142 atoms): 124 to 266 s each on 16 vCPUs (AMD EPYC, Intel Xeon).", "r²SCAN single points of the bicrystal and the perfect crystal, in our DFT code (142 atoms): 288 s on 16 vCPUs (Intel Xeon).", "search for the weakest cut, on the learned potential PET-MAD, 2 runs (142 to 284 atoms): 99 to 398 s each on 16 vCPUs (AMD EPYC, Intel Xeon).", "r²SCAN relaxation and single point of the cleaved cell, in our DFT code, 2 runs (142 atoms): 4,979 to 7,087 s each on 16 vCPUs (AMD EPYC, Intel Xeon).", "r²SCAN relaxation and single point of the cleaved cell, in our DFT code, 5 runs (68 to 284 atoms): 26 to 79 s each on one H100.", "search for the weakest cut, which found no neutral one: 45 s on 16 vCPUs (AMD EPYC).", "search for the weakest cut, by annealing on broken bonds and then on the learned potential PET-MAD (284 atoms): 890 s on 16 vCPUs (Intel Xeon).", "r²SCAN single point of the bicrystal, on the k-points of its wider cleaved cell, in our DFT code (142 atoms): 15 s on one H100.", "HSE06 relaxation of the bulk, in our DFT code (2 atoms): 25 s on 16 vCPUs (AMD EPYC).", "HSE06 single points of the bicrystal and the perfect crystal, in our DFT code (142 atoms): 106 s on one H100.", "HSE06 single point of the cleaved cell, in our DFT code (284 atoms): 113 s on one H100.", "HSE06 single point of the bicrystal, on the k-points of its wider cleaved cell, in our DFT code (142 atoms): 40 s on one H100.", "PBEsol relaxation of the bulk, in our DFT code (2 atoms): 5 s on 16 vCPUs (AMD EPYC).", "PBEsol single points of the bicrystal and the perfect crystal, in our DFT code (142 atoms): 22 s on one H100.", "PBEsol single point of the cleaved cell, in our DFT code (284 atoms): 17 s on one H100.", "PBEsol single point of the bicrystal, on the k-points of its wider cleaved cell, in our DFT code (142 atoms): 12 s on one H100.", "r²SCAN single points of the bicrystal and the perfect crystal, in our DFT code, 2 runs (140 to 142 atoms): 17 to 22 s each on one H100.", "search for the perfect crystal's weakest flat cut, on the learned potential PET-MAD (68 atoms): 107 s on 8 vCPUs (AMD EPYC)."]}